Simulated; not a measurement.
{"formula": "MnAu6Zn2", "space_group": "C2/m", "property": "orbital make-up of the electronic states", "method": {"name": "r²SCAN, with Löwdin's projections of the states", "program": "our DFT code", "known_error": "In our tests on 61 crystals, our DFT code and VASP agreed within 0.05 eV on a centre and 1 point on a share nine times in ten, but another choice of orbitals often changes a share by 10 to 60% of itself, and typically moves a centre by 0.1 eV, or by 0.3 for an early metal's d and 0.7 for a metal's p."}, "notes": ["Our DFT code projects the states on free atoms' orbitals, made orthogonal by Löwdin's method, and our own script averages over energy, so counts and shares are approximate.", "A shell's centre is the mean energy of the middle 80% of its filled states, over all its element's atoms, and its marks are the means around their 10% and 90% points. Its count includes its share of the bonds, so a formally empty shell has one too.", "In our tests against measurement (in arXiv:1505.05245 and arXiv:2007.11150), r²SCAN put the d states of Zn and Cd 1.6 to 3.2 eV too high.", "Energies are from the Fermi level, and states are counted down to −12 eV, or −17 for Zn 3d. A shell may have gaps between its marks, so its centre is a mean and needn't be a level. Weight in a distant band can pull a mark far out, and the centre too.", "Densities of states are of both spins, and are converged to about 5%, except beside narrow peaks and in dips. Those at the Fermi level are averaged over about 0.1 eV, so beside a steep edge they take in its tail.", "These states are calculated without spin–orbit coupling, which would split Au 5d.", "The remaining notes are on the crystal's structure and ground state.", "r²SCAN can give a metal moments that are too large, or that the real one lacks, and can choose the wrong order."], "caution": "Some of these results are doubtful; see the notes after them.", "values": {"filled_shells": {"Mn 3d": {"electrons_per_atom": 5.5, "centre_eV": -3.52, "lower_mark_eV": -5.6, "upper_mark_eV": -1.8}, "Au 5d": {"electrons_per_atom": 9.8, "centre_eV": -4.74, "lower_mark_eV": -6.6, "upper_mark_eV": -2.9}, "Zn 3d": {"electrons_per_atom": 10.0, "centre_eV": -7.73, "lower_mark_eV": -8.0, "upper_mark_eV": -6.7}}, "states_at_the_fermi_level_per_eV_per_atom": 0.26, "mean_states_per_eV_per_atom_in_ranges_from_the_fermi_level": {"−1.5 to 0 eV": 0.29, "−0.3 to 0 eV": 0.26, "0 to 0.3 eV": 0.29, "0 to 1.5 eV": 0.33}, "shares_at_the_fermi_level_percent": {"Au 5d": 15, "Mn 3d": 11, "the rest": 73}, "states_at_the_fermi_level_per_eV_per_atom_of_its_element": {"Mn 3d": 0.26, "Au 5d": 0.061, "Zn 3d": 0.005}}, "structure": {"cell": {"a": 10.279, "b": 4.902, "c": 7.436, "beta": 126.01}, "sites": [["Mn", "2a", 0, 0, 0], ["Au", "4i", 0.0998, 0, 0.4324], ["Au", "4i", 0.3187, 0, 0.3022], ["Au", "4i", 0.443, 0, 0.7784], ["Zn", "4i", 0.2327, 0, 0.8854]], "relaxed_in": "r²SCAN", "starting_structure": "a calculated one from the Alexandria database"}, "ground_state": {"method": "r²SCAN", "program": "our DFT code", "energy_above_hull_meV_per_atom": 58, "magnetic_order": "antiferromagnetic"}, "notes_on_the_results": {"notes": ["Within 1.5 eV of the Fermi level the density of states, per eV and atom and averaged over about 0.1 eV, is highest (0.40) at the upper end of that range. Within 1.5 eV of the Fermi level it is lowest (0.26) at −0.10 eV.", "The rest of the states lies in shells that aren't named, such as most elements' outer s, or in no orbital, as between the atoms. At the Fermi level it is so large that the named shells are a poor description. Most metals' empty p shells aren't projected on, so their neighbours' counts and shares take in part of that weight."]}, "run_times": {"this_property": ["Our DFT code, r²SCAN single point with density of states (18 atoms, 175 k-points, 1,008-point k-mesh for the density of states, spin-polarised): 3.2 min on 16 vCPUs (Intel Xeon)."]}}